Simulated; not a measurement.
{"film": "amorphous In–Ga–Zn oxide (In:Ga:Zn = 2:1:3)", "defect": "one H in an oxygen vacancy", "method": "Plane-wave PAW DFT in VASP 6.6.1, with the potentials In_d, Ga_d_GW, Zn, O and H, at 450 eV, in a periodic amorphous cell of about 72 metal atoms, made self-consistent at the one k-point (¼, ¼, ¼). Each run begins with a rough one in PBEsol, which in a charged cell gives a BRMIX warning, as it starts from neutral atoms. Every run is a single point at a structure that r²SCAN relaxed in our DFT code, in a cell that a learned potential had quenched. A defect's structure is a minimum from a search about one site. It needn't be the lowest there, nor its charge the stable one. The cell has one defect for about 100 O, and a uniform background cancels any charge. Its O are matched to the perfect film's by the least movement, which also names any vacant site, and a distance from the defect is from the nearest of that site and its H. r²SCAN and LAK are meta-GGAs, and HSE06 is a screened hybrid. A shift is a core electron's binding energy, as XPS sees it, less its element's mean in the perfect cell. An initial-state shift has no hole, and is that of the depth of r²SCAN's 1s level, for the metals too. A shift with the hole comes from the cost in total energy of taking an electron from one atom's O 1s, In 3d, Ga 2p or Zn 2p shell and out of the cell, while the valence electrons relax, without spin, and the atoms and the other core electrons are held. That cost less the 1s level's depth is set against its mean over eight O, or two atoms of that metal, drawn at random from the perfect cell, and the difference is added to the initial-state shift. A defect's cell is aligned with the perfect one on the levels of the half of the atoms that lie furthest from the defect. The atoms described are any hydroxyl's O, the nearest metal to any H on metal and, where electrons are trapped, the nearby metal or pair of metals whose spheres gain most s electrons in r²SCAN. Beside an H, those must also match the metals that hold the electrons in our DFT code. If that leaves no O or no metal, the most changed one is added, which is that within 4 Å whose 1s level the defect moves most, up or down. In, Ga and Zn count as bonded to O within 2.65, 2.35 and 2.5 Å, and to H within 2.45, 2.2 and 2.25, and H to O within 1.3.", "film's_making": "The film is modelled by 7 cubic, periodic and stoichiometric cells of 162 atoms, with no surface and no hydrogen of their own. A learned potential cooled each from a melt, at 10 K/ps from 1,900 to 700 K, at no pressure. 3 more of this film's cells were dropped for beginning to crystallise. r²SCAN relaxed the cells to zero pressure, though a cube keeps a shear stress of about 1 GPa, and aged them: it put a vacancy (neutral, and +2) or a proton at each O, or a hydride beside each metal atom, relaxed, undid that and relaxed again, and kept any form that was over 0.04 eV lower with no O–O or metal–metal bond. A wider search can still find lower ones. A sputtered or ALD film isn't made so, and its structure may differ.", "known_errors": "An initial-state shift can have the wrong sign beside a defect: in our first 450 or so defects, r²SCAN's hole added 0.4 to 1.0 eV at a hydroxyl, and took 0.3 to 1.0 eV from a metal with trapped electrons, 0.2 ± 0.1 from a hydride's metal and 0.1 ± 0.2 from an O beside a vacancy. Beside a charged defect that was alone, with no free carriers, the shifts would be roughly 0.2 eV higher for each positive charge and lower for each negative one, which can be 100% of them, and that isn't added. The few drawn atoms leave the zero of the shifts with a hole unsure by about 0.04 eV, or 8% of a shift of 0.5 eV. In five defects' cells, a cutoff of 600 eV or four k-points moved r²SCAN's shifts by at most 0.01 eV, or 2% of their mean size. Between gases, such shifts were within about 5% of those of PySCF with all electrons, though each metal had only two or three gases. No larger cell was tried, and no second code has repeated a film.", "lab_check": "Against hydroxyls' measured O 1s shifts in eight crystalline hydroxides and oxyhydroxides, r²SCAN's were 14% (0.16 eV) off on average, mostly too small, which passes our bar of 25%. LAK's and HSE06's were 12% off. In amorphous InGaZnO₄, ZnGa₂O₄ and ZnAl₂O₄, seven separations of O 1s from a metal's line, less the same in that metal's own oxide, were 92% (0.23 eV) off in r²SCAN, which misses that bar, though the sources themselves scatter by 0.1 to 0.3 eV. The shifts of metal–metal bonds in GaSe and InSe had the right sign and were 33% too small, but are too few for a test. No shift at a vacancy or a hydride was checked.", "series": "XPS shifts: single H atoms in oxygen vacancies in amorphous In–Ga–Zn oxide (In:Ga:Zn = 2:1:3)", "cell": {"name": "cell 2, site 161", "atoms_with_no_defect": "In24 Ga12 Zn36 O90", "side_Å": 12.63, "film's_density_g/cm³": 6.06}, "charge": "+1", "hydrogen_is": "H on metal", "metals_about_the_vacant_site_in_the_perfect_film": "InGa2Zn", "atoms_within_4_Å_of_the_defect_or_described_below,_by_their_numbers_in_this_cell,_xyz_in_Å": "the vacant site: 0.12 0.19 0.01; H 161: 0.00 0.00 0.00; Ga 34: -0.42 -1.42 -0.57; Zn 53: -1.46 1.43 0.12; Ga 25: 2.24 0.25 -0.82; O 107: -0.99 0.85 2.01; O 117: 2.44 -0.24 0.90; In 18: 0.94 -0.03 2.48; O 123: 1.24 -0.03 -2.36; O 115: -1.53 -1.06 -2.05; O 160: -0.86 2.19 -1.64; O 147: -1.61 -2.25 0.61; O 142: 0.89 -2.54 -1.18; O 86: 2.26 2.15 -0.71; O 143: -3.22 0.31 -0.05; In 21: -0.77 0.68 -3.08; O 104: 0.83 -2.11 2.40; In 16: 0.74 3.50 -1.20; In 2: -3.07 -0.97 1.62; O 131: 0.40 3.76 0.83; O 148: 2.09 1.72 2.86; Zn 59: 1.34 -1.85 -3.04; Zn 56: -0.85 -2.85 2.40; In 12: 2.37 3.07 1.36; O 150: -2.57 2.96 0.59", "atoms": [{"line": "O 1s of atom 117", "is": "the most changed O within 4 Å", "neighbours_(and_how_many_O_each_metal_has)": "Ga at 1.80 Å (4 O), In at 2.15 Å (5 O), In at 2.19 Å (5 O)", "from_the_defect_Å": 2.53, "in_the_perfect_film": "Ga at 1.82 Å (5 O), In at 2.09 Å (5 O), In at 2.17 Å (5 O)", "moved_from_there_Å": 0.15, "initial-state_shift_in_r²SCAN_eV": -0.27, "of_which_the_change_from_the_perfect_film_eV": 0.35, "shift_with_the_hole_eV": {"r²SCAN": -0.23, "LAK": -0.21, "HSE06": -0.21}}, {"line": "Ga 2p of atom 34", "is": "the nearest metal to an H on metal", "neighbours": "O at 1.83, 1.88 and 1.88 Å; H at 1.58 Å; nearest metal Zn at 2.89 Å", "from_the_defect_Å": 1.58, "in_the_perfect_film": "O at 1.83, 1.84, 1.86 and 1.87 Å; nearest metal Zn at 2.84 Å", "moved_from_there_Å": 0.05, "initial-state_shift_in_r²SCAN_eV": 0.26, "of_which_the_change_from_the_perfect_film_eV": 0.11, "shift_with_the_hole_eV": {"r²SCAN": 0.08, "LAK": 0.07, "HSE06": 0.07}}], "other_atoms_within_4_Å": {"columns": "the atom (and its neighbours), its distance from the defect in Å, its initial-state shift in r²SCAN, and the change in that from the perfect film, in eV", "rows": ["Zn 53 (4 O and 1 H, was 5 O) 2.01 0.10 0.17", "Ga 25 (4 O, was 5 O) 2.28 0.15 0.23", "O 107 (In2Zn, was In2Zn2) 2.38 -0.31 0.05", "In 18 (5 O) 2.61 0.00 0.07", "O 123 (InGaZn) 2.63 -0.08 0.17", "O 115 (InGaZn2) 2.77 0.20 -0.11", "O 160 (In2Zn, was In3Zn) 2.77 0.17 -0.02", "O 147 (InGaZn2) 2.84 0.52 -0.11", "O 142 (InGaZn) 2.94 0.07 -0.12", "O 86 (In2GaZn) 2.99 0.33 0.09", "O 143 (In2Zn2) 3.24 0.05 -0.03", "In 21 (5 O) 3.25 0.32 0.16", "O 104 (InZn2) 3.30 -0.23 -0.14", "In 16 (5 O) 3.58 0.17 0.00", "In 2 (5 O) 3.60 0.18 -0.14", "O 131 (In3Zn) 3.68 -0.08 0.05", "O 148 (In2Zn) 3.79 -0.25 -0.09", "Zn 59 (4 O) 3.81 -0.21 -0.02", "Zn 56 (4 O) 3.82 0.17 -0.14", "In 12 (5 O) 3.90 0.27 -0.04", "O 150 (InZn3) 3.91 -0.37 0.08"]}, "initial-state_shifts_in_r²SCAN_of_the_cell's_89_O": {"mean_change_from_the_perfect_film_of_the_13_within_4_Å_eV": 0.01, "greatest_eV": {"here": 0.93, "at_the_same_sites_in_the_perfect_film": 0.79}, "number_over_+0.8_eV": {"here": 3, "at_the_same_sites_in_the_perfect_film": 0}}, "rough_addition_to_the_shifts_beside_the_defect_if_it_were_alone,_with_no_background_or_free_carriers,_as_a_point_charge_in_the_film's_calculated_static_permittivity_eV": 0.18, "mean_seconds_for_one_hole_on_16_vCPUs,_with_the_last_two_starting_from_r²SCAN's_orbitals": {"the start in PBEsol": 180, "r²SCAN": 354, "LAK": 436, "HSE06": 2442}, "run_times": ["r²SCAN ground state, with core levels and field gradients, in VASP, 2 runs (162 atoms): 989 to 1,687 s each on 16 vCPUs (AMD EPYC, Intel Xeon).", "single points with a core hole in r²SCAN, then LAK, then HSE06, in VASP, 2 runs (162 atoms): 2,746 to 4,079 s each on 16 vCPUs (AMD EPYC).", "LAK ground state, with core levels and field gradients, in VASP (162 atoms): 742 s on 16 vCPUs (AMD EPYC).", "HSE06 ground state, with core levels and field gradients, in VASP (162 atoms): 3,413 s on 16 vCPUs (AMD EPYC)."]}